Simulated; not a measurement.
{"step": "AlH(acac)* → Al(acac)* + H*", "abbreviations": {"acac": "acetylacetonate, C5H7O2"}, "face": "Ni₂Al₃(10-11)", "about": "Part of a network of reactions for the thermal atomic layer deposition of Ni2Al3 on itself. The slab was cut from the crystal at rev-vdW-DF2's lattice (a = 4.023, c = 4.895 Å), and is 8.5 Å thick, with its lowest 56% of atoms held and Al outermost. In rev-vdW-DF2 it had the lowest surface energy of 27 endings of 9 low-index faces that aren't polar, each in its smallest cell, at chemical potentials midway between those of the film's equilibria with its two neighbouring solids. In rev-vdW-DF2's tests of this slab with Cl, CO and an adatom, a finer k-mesh than the energies' moved an energy of adsorption by up to 0.01 eV (0.9%), a wider cell (where the site was the same) by 0.01 eV (0.9%), and more held layers by 0.04 eV (2.9%), where the percentages are of those energies' mean size.", "method": "Plane-wave PAW DFT in our DFT code. rev-vdW-DF2 made the structures and vibrations, from starts that learned potentials proposed, and r²SCAN+rVV10, optB88-vdW and RPBE are single points on those structures. optB88-vdW is close kin to rev-vdW-DF2, so their agreement shows little, and RPBE has no dispersion, so it binds large fragments too weakly. A star marks what is adsorbed. Each fragment is alone in its cell on a clean face, where a film that grows is crowded and rough. Energies are electronic, with no zero-point energy unless they say so. The slab is Al60Ni30, with its lowest 50 atoms held, in a cell of 1.21 nm² by 25 Å, with a dipole correction. Its k-mesh is 2×2 shifted for structures and 3×3 for energies, which are extrapolated from a Gaussian smearing of 0.2 eV. Each energy had a search for lower electronic states. rev-vdW-DF2's also tested for a magnet, and the other methods have spin only where it found one. Wavenumbers are with the slab held still, so by the reduced mass the stretch of a bond to one of its atoms is too low, by up to about half where that atom is much the lighter. Reactants and products are each at their lowest found, and apart, from runs that aren't among those timed here. Atoms count as bonded within 1.22 times the sum of their covalent radii plus 0.1 Å, and hollows of different stacking aren't told apart.", "search": "The learned potential PET-MAD began 18 scans and 40 guesses with the bonds half made, and refined the lowest, which it also tried at 24 other places. Another learned potential climbed from 32 copies of the lowest tops. DFT tried 4 of the lowest paths, and a lower one may exist. Moves between sites and conformers are taken to be faster than the step. One calculator jumped between all these structures, which is the likely cause of any warning on its trajectory's energy.", "known_errors": ["Against 15 barriers of small molecules on Ru, Rh, Ir and NiAl, derived from measurements (three are those of functionals that match molecular beams, one of them RPBE), the mean absolute error was 0.41 eV (46% of the mean size) in rev-vdW-DF2, 0.50 (55%) in r²SCAN+rVV10, 0.35 (39%) in optB88-vdW and 0.16 (18%) in RPBE. On average rev-vdW-DF2 put the 7 from the gas 0.56 eV (77%) too low, the 5 splittings on the surface 0.29 eV (31%) too low and the 3 recombinations 0.28 eV (22%) too high. In rev-vdW-DF2, 29 differences between them of over 0.2 eV (0.87 on average) were 58% off, and 86% had the right sign. So rev-vdW-DF2 missed our pass mark (0.2 eV and 25%, with differences under 50% off and 85% right in sign). RPBE met it. Trends between faces are barely tested. No measured case had a halogen, a precursor or a large ligand, or was on Mo or a silicide.", "In all 26 whole reactions that were checked against tabulated enthalpies (of metal halides, carbonyls and RuO₄), all four methods put the way from the gaseous precursor to the film too far uphill, by a mean 1.6 to 1.9 eV a molecule (47% to 57% of the mean size). Their spread doesn't show this error, and how it's shared among the steps is unknown.", "A random 162 steps were searched again on PET-MAD alone, about three times as hard and from another seed. In rev-vdW-DF2 its top was over 0.1 eV lower (about 14% of a typical barrier) in 24, and that much higher in 11. Only 10 of the lower ones were converged saddles that lead to the products, and those were at most 0.5 eV lower.", "As a test of the program alone, VASP made r²SCAN+rVV10 single points on the same structures for 1099 steps of smaller fragments without spin. Its barriers differed from our DFT code's by a mean 0.004 eV (0.6% of their mean size), and by at most 0.03."], "outcome": "The top is a saddle that was converged on DFT's forces, with a negative curvature along its mode. DFT relaxations from its two sides gave the structures before and after it. Those could stop at 0.05 eV/Å, so either may be a shelf and no true minimum.", "top_above_the_reactants_eV": {"rev-vdW-DF2": 0.59, "r²SCAN+rVV10": 0.75, "optB88-vdW": 0.6, "RPBE": 0.67, "range": "0.16 eV, 25% of their mean size (0.16 eV without RPBE)"}, "reaction_energy_eV": {"rev-vdW-DF2": 0.29, "r²SCAN+rVV10": 0.41, "optB88-vdW": 0.28, "RPBE": 0.35, "range": "0.13 eV, 39% of their mean size (0.13 eV without RPBE)", "signs": "agree"}, "rates": {"about": "By transition-state theory, at kT/h over the highest in free energy of the top and the two sides, with no tunnelling, diffusion or count of equivalent paths. Where two fragments meet, a constant is per site, and is to be multiplied by both coverages. The adsorbate's atoms vibrate harmonically on a rigid slab, with imaginary modes and those under 50 cm⁻¹ raised to that, which understates the entropy of what is loosely bound.", "°C": [200, 300, 400], "forward": {"rev-vdW-DF2_zero_point_change_to_the_top_eV": -0.07, "rev-vdW-DF2_prefactor_over_the_top_at_300_°C_per_s": "1.5e+13", "log10_rate_constant_per_s": {"rev-vdW-DF2": [7.6, 8.6, 9.4], "r²SCAN+rVV10": [5.9, 7.2, 8.2], "optB88-vdW": [7.6, 8.6, 9.3], "RPBE": [6.7, 7.9, 8.8], "range": [1.7, 1.4, 1.2], "range_without_RPBE": [1.7, 1.4, 1.2]}}, "backward": {"rev-vdW-DF2_zero_point_change_to_the_top_eV": -0.04, "rev-vdW-DF2_prefactor_over_the_top_at_300_°C_per_s": "5.8e+12", "log10_rate_constant_per_s": {"rev-vdW-DF2": [9.9, 10.4, 10.8], "r²SCAN+rVV10": [9.5, 10.1, 10.5], "optB88-vdW": [9.8, 10.3, 10.7], "RPBE": [9.6, 10.2, 10.6], "range": [0.4, 0.3, 0.3], "range_without_RPBE": [0.4, 0.3, 0.3]}}}, "in_rev-vdW-DF2": {"apart": {"AlH(acac)*": "Al to 2 Al; O to 1 Al (×2); C to 1 Al", "Al(acac)*": "Al to 2 Al; O to 1 Al (×2); C to 1 Al", "H*": "H to 1 Al"}, "along_the_path": {"before": {"eV_against_the_top_on_the_structures_mesh": -0.23, "parting_Al1–H16_Å": 2.02, "bonded": "Al to 4 Al; C to 1 Al; O to 1 Al (×2); H to 1 Al"}, "top": {"eV_against_the_top_on_the_structures_mesh": 0.0, "parting_Al1–H16_Å": 3.44, "bonded": "Al to 2 Al; C to 1 Al; O to 1 Al (×2); H to 1 Al"}, "after": {"eV_against_the_top_on_the_structures_mesh": -0.05, "parting_Al1–H16_Å": 3.83, "bonded": "Al to 2 Al; C to 1 Al; O to 1 Al (×2); H to 2 Al"}}, "at_the_top": {"bonds_to_the_slab_Å": {"Al1–Al(s)": [2.82, 2.85], "C6–Al(s)": [2.14], "O7–Al(s)": [1.87], "O15–Al(s)": [1.9], "H16–Al(s)": [1.71]}, "own_bonds_Å": {"C2–C6": 1.52, "Al1–O7": 1.88, "C6–O7": 1.49, "C6–C8": 1.48, "C8–C10": 1.35, "C10–C11": 1.49, "Al1–O15": 1.93, "C10–O15": 1.41}, "bader_charge_e": -2.34, "bader_charges_e": {"Al1": 1.01, "C2": 0.03, "C6": -0.11, "O7": -1.45, "C8": -0.06, "C10": 0.36, "C11": 0.04, "O15": -1.46}, "work_function_eV": {"clean": 3.87, "with_it": 3.72}, "largest_move_of_a_slab_atom_Å": 0.43, "wavenumbers_cm-1": "286i 85 91 112 137 153 188 192 233 244 257 264 318 351 372 400 466 496 520 565 588 688 742 823 845 921 987 1007 1017 1051 1137 1160 1277 1346 1359 1381 1410 1413 1428 1437 1609 2897 2915 2952 2960 2989 3028 3059", "structure_Å": "Al1 0.00 0.00 2.26; C2 2.74 -2.72 3.05; H3 2.59 -2.13 3.97; H4 2.91 -3.77 3.33; H5 3.66 -2.34 2.57; C6 1.55 -2.60 2.11; O7 1.39 -1.16 1.77; C8 0.31 -3.10 2.75; H9 0.44 -4.00 3.36; C10 -0.94 -2.60 2.70; C11 -2.11 -3.10 3.48; H12 -1.86 -4.03 4.02; H13 -2.43 -2.34 4.21; H14 -2.97 -3.30 2.82; O15 -1.24 -1.44 1.96; H16 -3.21 0.99 1.51; Al(s) 0.43 1.83 0.12; Al(s) 1.47 -0.70 -0.04; Al(s) 1.85 -3.58 0.24; Al(s) -1.60 -1.74 0.11; Al(s) -2.27 1.34 0.13"}}, "run_times": ["a search for a fragment's poses with the learned potential PET-MAD (106 atoms): 903 s on 16 vCPUs (AMD EPYC).", "a search for a step's saddles with the learned potential PET-MAD (106 atoms): 951 s on 16 vCPUs (AMD EPYC).", "rev-vdW-DF2 search for a saddle and its ends in our DFT code, with the learned potential PET-MAD choosing the steps, 2 runs (106 atoms): 462 to 1,194 s each on 16 vCPUs (AMD EPYC, Intel Xeon).", "rev-vdW-DF2 relaxation of a slab in our DFT code (90 atoms): 31 s on 16 vCPUs (AMD EPYC).", "rev-vdW-DF2 single point on a slab in our DFT code, with a search for lower electronic states, 3 runs (90 to 106 atoms): 43 to 650 s each on 16 vCPUs (AMD EPYC, Intel Xeon).", "r²SCAN+rVV10 single point on a slab in our DFT code, with a search for lower electronic states, 2 runs (90 to 106 atoms): 135 to 279 s each on 16 vCPUs (AMD EPYC, Intel Xeon).", "optB88-vdW single point on a slab in our DFT code, with a search for lower electronic states, 2 runs (90 to 106 atoms): 32 to 50 s each on 16 vCPUs (AMD EPYC).", "RPBE single point on a slab in our DFT code, with a search for lower electronic states, 2 runs (90 to 106 atoms): 42 to 146 s each on 16 vCPUs (AMD EPYC, Intel Xeon).", "searches for saddles and their ends with a learned potential, and not DFT (106 atoms): 26 s on one shared H100.", "rev-vdW-DF2 force constants of an adsorbate by finite differences in our DFT code, 3 runs (106 atoms): 421 to 694 s each on 16 vCPUs (AMD EPYC, Intel Xeon)."]}